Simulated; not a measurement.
{"material": "amorphous SiO₂/largely crystalline HfO₂ with an oxide layer of 50% B and 50% Zr", "family": "dipole layers between amorphous silica and largely crystalline hafnia", "design": {"dopant": "B", "codopant": "Zr", "share": 50}, "added_cations_1e14_per_cm2": {"B": 3.63, "Zr": 3.63}, "method": "Learned potentials made this structure. NEP89 quenched the two films, and PET-MAD relaxed them, and then, with every mass set to 25 u, melted the middle of the stack at 5000 K, held it at 3200 K for 4.5 ps, cooled it to 1400 K in 9 ps and then to 100 K, and relaxed it. r²SCAN at 500 eV (PAW, Γ point, dipole correction) then relaxed it for up to 12 steps, towards 0.12 eV/Å. Atoms tagged 0 stayed where the potentials put them, and those tagged 2 moved as one body. The undoped stacks' and crystalline oxides' values were calculated beforehand in the DFT code, with the same PAW files. A threshold shift is the vacuum step of a blank, which is the same stack with a layer of HfO₂, less this stack's.", "check_against_measurements": "This method missed its check: for six elements, differences between mean shifts were 0.32 V off, where 0.25 was allowed and predicting no change gives 0.44. That supports a large change's direction, and not its size. The other quantities are unchecked. No measured shift was compared for B. No measured shift was compared for Zr.", "limits": "There is no silicon channel, gate metal or fixed charge, and the layer was put at the interface by hand. The potentials have no explicit long-range electrostatics. PET-MAD's energies favour large dipoles more than r²SCAN's do, so it probably exaggerates differences between layers. The slab's free faces can set its gap. The melt's height is fixed by an assumed volume for each oxide, which the added thickness mostly repeats.", "note": "This is one small glass. Its step scatters from glass to glass by 0.6 to 1.2 V, depending on the layer, so only the mean of many is a prediction. A state's shares are as the DFT code divides it among the atoms, and another division would give other shares.", "zero_of_the_shifts": "The blank only adds HfO₂ to HfO₂, which should shift nothing, yet its vacuum step lies 0.26 ± 0.05 V from that of the stack with no layer, for an unknown cause. So the zero of these shifts is unsure by about that much, and those from the blank were mostly more negative than the measured ones. This layer's mean shift is negative from the blank and positive from the stack with no layer, so the calculation doesn't show which way it moves a threshold.", "threshold_shift_of_all_cells_V": {"mean": -0.126, "standard_error": 0.064, "cells": 127, "mean_from_the_stack_with_no_layer": 0.138}, "r2SCAN": {"vacuum_step_hafnia_less_silica_eV": -1.754, "slab_gap_eV": 4.268, "highest_filled_state_shares": {"Si": 0.0, "O": 0.94, "Hf": 0.05, "Zr": 0.0, "B": 0.01}, "lowest_empty_state_shares": {"Si": 0.0, "O": 0.4, "Hf": 0.59, "Zr": 0.01, "B": 0.0}, "threshold_shift_V": 0.281, "largest_force_left_eV_per_angstrom": 0.094, "dopants": {"B": {"effective_coordination_number": 2.96, "oxygen_bond_angstrom": 1.372, "share_of_its_oxygens_on_Si": 0.27, "share_of_its_oxygens_on_Hf": 0.45}, "Zr": {"effective_coordination_number": 5.04, "oxygen_bond_angstrom": 2.052, "share_of_its_oxygens_on_Si": 0.06, "share_of_its_oxygens_on_Hf": 0.69}}, "Si_O_Si_bridges": 46, "oxygens_on_one_Si": 4, "O_O_bonds": 0}, "structure_from_the_learned_potentials": {"cell_angstrom": [10.5, 10.5, 29.0], "elements": "Si Si O O O O O Si O O Si O O O Si O O O Si O O Si Si O O O O Si O O O O Si O Si O Si O Si O O O O O Si O Si Si Si O O Si Si O O O O O O Si O O O O O Si O Si Si O Si O O O O Hf O Hf Hf Hf O O O O O O Hf Hf Hf O O O Hf Hf Hf O O O O O Hf O O O O Hf Hf O O Hf O Hf O O O Hf Hf O O O Hf Hf O O Hf O Hf Hf O Hf O Hf O O O O O O O O O O O O O Zr O O O B Zr O B O Zr O Zr O O B O O B O O O", "tags": "0001110101000000110010010001101100011110110111111000000001011011000101102221221221121121121221121121222211112222121212121211112221221111111122221111111111111111111111", "positions_angstrom": [[7.484, 8.54, 6.25], [7.099, 0.85, 6.238], [1.597, 6.34, 5.907], [2.843, 10.432, 12.3], [5.52, 4.669, 12.164], [8.253, 10.372, 11.65], [4.735, 9.194, 8.916], [1.92, 9.22, 11.672], [6.748, 2.186, 5.372], [0.364, 9.749, 11.522], [2.865, 2.581, 6.375], [6.34, 3.605, 7.482], [8.898, 7.745, 6.296], [1.711, 3.65, 5.938], [1.023, 4.974, 6.549], [5.766, 0.5, 7.138], [3.104, 5.372, 12.053], [2.473, 9.454, 16.897], [5.43, 6.338, 6.013], [4.28, 2.982, 5.734], [5.416, 0.476, 11.809], [6.027, 9.98, 8.388], [9.657, 0.68, 8.068], [9.673, 2.711, 11.519], [5.428, 6.012, 7.628], [2.886, 7.628, 7.864], [1.308, 4.886, 8.151], [4.059, 4.101, 11.718], [1.171, 6.293, 10.551], [9.919, 5.189, 6.357], [6.711, 0.313, 9.604], [0.72, 5.48, 13.119], [6.574, 5.019, 8.265], [10.076, 2.051, 8.863], [5.82, 3.424, 5.941], [1.49, 2.975, 10.24], [6.89, 0.744, 11.16], [3.836, 2.583, 12.35], [1.742, 6.238, 12.078], [6.456, 7.503, 5.584], [3.489, 1.265, 10.154], [9.896, 4.579, 9.739], [7.07, 8.876, 7.798], [1.924, 7.812, 12.515], [6.586, 5.574, 11.354], [6.543, 4.962, 9.859], [8.003, 7.362, 12.04], [3.9, 1.056, 11.714], [9.424, 9.554, 10.769], [3.097, 2.569, 7.974], [2.08, 8.963, 5.778], [1.762, 10.338, 6.608], [2.645, 7.499, 6.26], [8.332, 1.097, 7.258], [2.472, 10.2, 8.052], [7.482, 9.965, 5.438], [10.321, 6.966, 8.308], [2.51, 8.795, 10.235], [4.007, 6.961, 5.57], [0.437, 5.738, 9.244], [4.399, 10.442, 15.87], [2.395, 1.121, 5.854], [9.497, 10.053, 9.236], [3.921, 3.857, 10.11], [0.201, 0.15, 6.938], [9.241, 6.435, 7.186], [7.943, 5.784, 7.878], [10.369, 3.056, 10.095], [3.154, 8.936, 8.786], [8.962, 8.003, 10.872], [2.943, 2.68, 9.557], [5.884, 4.93, 5.286], [5.536, 4.178, 21.698], [5.538, 7.678, 21.691], [8.063, 0.684, 21.892], [7.596, 9.402, 18.034], [8.06, 7.682, 21.889], [4.279, 0.678, 23.275], [5.163, 0.583, 19.628], [9.529, 4.18, 23.287], [2.809, 7.675, 21.882], [2.448, 2.4, 16.263], [8.269, 3.255, 13.404], [0.289, 0.691, 21.694], [6.948, 0.606, 13.964], [9.584, 3.082, 17.03], [4.281, 4.176, 23.281], [3.58, 3.888, 15.582], [5.144, 7.731, 19.618], [5.569, 2.43, 23.655], [3.225, 5.733, 16.211], [0.285, 4.178, 21.704], [9.529, 7.681, 23.276], [2.844, 5.76, 18.123], [0.172, 4.167, 19.626], [3.13, 2.424, 23.71], [8.132, 5.584, 16.252], [9.408, 2.608, 19.668], [0.321, 9.432, 23.638], [6.954, 4.188, 18.238], [1.698, 9.428, 22.171], [0.287, 7.677, 21.694], [2.813, 0.681, 21.885], [3.13, 9.426, 23.696], [6.713, 9.467, 19.956], [0.06, 0.791, 19.591], [5.416, 4.112, 19.565], [1.433, 5.96, 20.041], [8.38, 5.936, 23.709], [9.533, 0.682, 23.279], [5.54, 0.688, 21.696], [1.693, 2.428, 22.184], [8.91, 0.375, 18.547], [5.569, 9.429, 23.643], [6.364, 0.73, 17.87], [6.945, 5.93, 22.18], [2.707, 2.408, 18.392], [8.061, 4.181, 21.901], [9.476, 5.69, 19.223], [3.131, 5.931, 23.707], [0.181, 7.564, 19.5], [6.948, 9.432, 22.179], [6.687, 2.338, 20.018], [1.387, 7.494, 17.836], [5.991, 1.152, 15.585], [4.176, 9.424, 20.013], [4.278, 7.675, 23.27], [1.693, 5.925, 22.183], [8.382, 9.431, 23.707], [7.779, 6.115, 18.175], [0.32, 5.933, 23.655], [6.945, 2.432, 22.186], [0.867, 9.427, 19.93], [4.164, 2.4, 19.841], [3.648, 7.75, 18.096], [1.456, 2.384, 20.083], [6.705, 5.983, 20.039], [8.989, 7.999, 18.471], [3.706, 0.646, 18.017], [7.702, 9.67, 16.055], [8.381, 2.43, 23.714], [5.569, 5.929, 23.647], [0.321, 2.428, 23.658], [2.81, 4.177, 21.898], [8.094, 5.696, 12.042], [0.449, 1.981, 16.048], [6.428, 7.228, 11.469], [10.064, 0.635, 14.913], [4.223, 5.818, 19.621], [1.042, 4.444, 13.981], [8.483, 9.991, 14.287], [8.297, 8.157, 13.401], [2.502, 8.314, 17.608], [7.47, 2.398, 16.196], [7.887, 2.284, 18.26], [1.507, 4.165, 18.148], [8.533, 3.91, 15.315], [7.344, 2.27, 11.426], [6.417, 7.662, 17.986], [8.43, 2.78, 12.154], [2.305, 3.994, 14.091], [5.128, 2.831, 15.07], [3.554, 10.333, 16.887], [4.078, 3.923, 17.834], [0.976, 1.209, 17.878], [0.091, 3.817, 14.794]]}, "structure_after_r2SCAN": {"cell_angstrom": [10.5, 10.5, 29.0], "elements": "Si Si O O O O O Si O O Si O O O Si O O O Si O O Si Si O O O O Si O O O O Si O Si O Si O Si O O O O O Si O Si Si Si O O Si Si O O O O O O Si O O O O O Si O Si Si O Si O O O O Hf O Hf Hf Hf O O O O O O Hf Hf Hf O O O Hf Hf Hf O O O O O Hf O O O O Hf Hf O O Hf O Hf O O O Hf Hf O O O Hf Hf O O Hf O Hf Hf O Hf O Hf O O O O O O O O O O O O O Zr O O O B Zr O B O Zr O Zr O O B O O B O O O", "tags": "0001110101000000110010010001101100011110110111111000000001011011000101102221221221121121121221121121222211112222121212121211112221221111111122221111111111111111111111", "positions_angstrom": [[7.484, 8.54, 6.25], [7.099, 0.85, 6.238], [1.597, 6.34, 5.907], [2.829, 10.382, 12.293], [5.559, 4.582, 12.176], [8.266, 10.213, 11.602], [4.735, 9.194, 8.916], [1.927, 9.149, 11.675], [6.748, 2.186, 5.372], [0.356, 9.635, 11.517], [2.865, 2.581, 6.375], [6.34, 3.605, 7.482], [8.898, 7.745, 6.296], [1.711, 3.65, 5.938], [1.023, 4.974, 6.549], [5.766, 0.5, 7.138], [3.159, 5.326, 12.034], [2.554, 9.096, 16.681], [5.43, 6.338, 6.013], [4.28, 2.982, 5.734], [5.408, 0.371, 11.782], [6.027, 9.98, 8.388], [9.657, 0.68, 8.068], [9.704, 2.654, 11.502], [5.428, 6.012, 7.628], [2.886, 7.628, 7.864], [1.308, 4.886, 8.151], [4.093, 4.037, 11.705], [1.198, 6.253, 10.553], [9.919, 5.189, 6.357], [6.727, 0.28, 9.602], [0.785, 5.372, 13.106], [6.574, 5.019, 8.265], [10.076, 2.051, 8.863], [5.82, 3.424, 5.941], [1.512, 2.956, 10.242], [6.904, 0.628, 11.176], [3.888, 2.51, 12.332], [1.782, 6.17, 12.072], [6.456, 7.503, 5.584], [3.485, 1.217, 10.142], [9.91, 4.563, 9.744], [7.07, 8.876, 7.798], [1.953, 7.743, 12.521], [6.617, 5.478, 11.346], [6.527, 4.897, 9.848], [8.11, 7.207, 11.938], [3.906, 0.982, 11.692], [9.447, 9.444, 10.705], [3.097, 2.569, 7.974], [2.08, 8.963, 5.778], [1.762, 10.338, 6.608], [2.645, 7.499, 6.26], [8.332, 1.097, 7.258], [2.472, 10.2, 8.052], [7.482, 9.965, 5.438], [10.321, 6.966, 8.308], [2.516, 8.759, 10.233], [4.007, 6.961, 5.57], [0.437, 5.731, 9.244], [4.52, 10.054, 15.679], [2.395, 1.121, 5.854], [9.524, 10.025, 9.21], [3.958, 3.802, 10.103], [0.201, 0.15, 6.938], [9.241, 6.435, 7.186], [7.943, 5.784, 7.878], [10.394, 3.044, 10.089], [3.154, 8.936, 8.786], [9.002, 7.883, 10.738], [2.958, 2.643, 9.556], [5.884, 4.93, 5.286], [5.585, 3.809, 21.489], [5.588, 7.31, 21.483], [8.113, 0.316, 21.684], [7.664, 9.059, 17.831], [8.11, 7.314, 21.68], [4.329, 0.309, 23.067], [5.226, 0.223, 19.432], [9.578, 3.812, 23.079], [2.859, 7.306, 21.674], [2.561, 2.068, 16.054], [8.264, 3.153, 13.351], [0.338, 0.322, 21.485], [7.076, 0.388, 13.782], [9.68, 2.843, 16.963], [4.33, 3.807, 23.072], [3.697, 3.554, 15.387], [5.203, 7.384, 19.411], [5.619, 2.061, 23.446], [3.358, 5.395, 16.038], [0.334, 3.81, 21.496], [9.579, 7.312, 23.068], [2.925, 5.4, 17.926], [0.238, 3.791, 19.392], [3.179, 2.055, 23.501], [8.156, 5.349, 16.097], [9.491, 2.22, 19.526], [0.37, 9.064, 23.43], [7.04, 3.835, 18.054], [1.747, 9.06, 21.962], [0.336, 7.308, 21.485], [2.863, 0.312, 21.676], [3.18, 9.057, 23.488], [6.771, 9.109, 19.752], [0.153, 0.422, 19.375], [5.488, 3.749, 19.354], [1.502, 5.583, 19.827], [8.429, 5.567, 23.5], [9.582, 0.313, 23.07], [5.589, 0.32, 21.487], [1.743, 2.06, 21.975], [8.992, 0.005, 18.366], [5.618, 9.06, 23.434], [6.444, 0.377, 17.703], [6.995, 5.562, 21.972], [2.804, 2.046, 18.193], [8.11, 3.813, 21.692], [9.556, 5.338, 19.038], [3.18, 5.562, 23.498], [0.261, 7.194, 19.286], [6.997, 9.064, 21.971], [6.751, 1.983, 19.828], [1.45, 7.137, 17.617], [6.123, 0.779, 15.45], [4.234, 9.07, 19.812], [4.327, 7.307, 23.062], [1.742, 5.557, 21.974], [8.431, 9.063, 23.498], [7.849, 5.796, 18.028], [0.369, 5.564, 23.446], [6.995, 2.063, 21.977], [0.948, 9.055, 19.724], [4.236, 2.041, 19.652], [3.704, 7.402, 17.91], [1.541, 2.025, 19.873], [6.767, 5.632, 19.841], [9.06, 7.652, 18.282], [3.783, 0.288, 17.803], [7.757, 9.447, 15.865], [8.431, 2.062, 23.506], [5.618, 5.561, 23.439], [0.371, 2.059, 23.449], [2.859, 3.808, 21.69], [8.166, 5.546, 11.929], [0.55, 1.781, 15.89], [6.499, 7.129, 11.482], [10.163, 0.456, 14.756], [4.303, 5.458, 19.416], [1.086, 4.279, 13.907], [8.619, 9.788, 14.122], [8.513, 7.943, 13.298], [2.568, 7.958, 17.391], [7.624, 2.015, 16.062], [7.984, 1.925, 18.113], [1.596, 3.798, 17.924], [8.578, 3.654, 15.253], [7.388, 2.147, 11.392], [6.484, 7.332, 17.787], [8.456, 2.68, 12.108], [2.334, 3.775, 13.976], [5.258, 2.468, 14.98], [3.645, 9.966, 16.673], [4.166, 3.56, 17.639], [1.052, 0.882, 17.664], [0.134, 3.647, 14.711]]}, "run_times": ["melt and quench of 2 cells with the learned potential PET-MAD, 64 runs (166 atoms): 2,030 to 6,661 s each on 4 vCPUs (AMD EPYC, Intel Xeon).", "r²SCAN relaxation, 127 runs (166 atoms): 93 to 760 s each on 16 vCPUs (AMD EPYC, Intel Xeon).", "HSE06 single point, 4 runs (166 atoms): 392 to 608 s each on 16 vCPUs (AMD EPYC)."]}